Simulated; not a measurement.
{"formula": "Sn2GeTe3", "space_group": "Immm", "property": "Bader charges", "method": {"name": "r²SCAN+rVV10, with Bader's analysis of the density", "program": "our DFT code", "known_error": "In our tests on over 100 crystals, our DFT code's and VASP's mean charges of an element differed by 0.01 e in the median, and by about 0.3 e at most, in perchlorates, where our DFT code's match a calculation with all the electrons."}, "notes": ["A Bader charge is not an oxidation state: in a salt it's usually smaller, and in an alloy it also counts how the atoms share the space.", "Our own script averages the atoms' charges, and gives any maximum of the density on a bond between two like atoms of a non-metal or metalloid to those atoms.", "Electrons between the atoms, as in an electride, count as an atom's unless the density has a maximum there.", "The values leave out spin–orbit coupling."], "caution": "The crystal's structure or ground state is in some doubt; see the notes after the results.", "values": {"mean_charges_e": {"Sn": 0.68, "Ge": 0.44, "Te": -0.6}, "mean_basin_volumes_Å3": {"Sn": 25.2, "Ge": 21.4, "Te": 35.9}}, "structure": {"cell": {"a": 4.378, "b": 6.218, "c": 13.176}, "sites": [["Sn", "4i", 0, 0, 0.3311], ["Ge", "2a", 0, 0, 0], ["Te", "2d", 0.5, 0, 0.5], ["Te", "4j", 0.5, 0, 0.1566]], "relaxed_in": "r²SCAN+rVV10", "starting_structure": "a calculated one from the Alexandria database"}, "ground_state": {"method": "r²SCAN+rVV10", "program": "our DFT code", "energy_above_hull_meV_per_atom": 29, "magnetic_order": "none"}, "notes_on_the_results": {"notes": ["The remaining notes are on the crystal's structure and ground state.", "Another structure of this formula, one from the Materials Project in space group P-3m1, lies 8 meV per atom below the crystal.", "The ground state's bands, in r²SCAN+rVV10, touch or overlap only slightly, and that functional can close a real gap."]}, "run_times": {"this_property": ["Our DFT code, r²SCAN+rVV10 single point with Bader charges (6 atoms, 480 k-points): 28 s on 4 vCPUs (AMD EPYC)."]}}